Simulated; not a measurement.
{"formula": "KLaCdBr6", "space_group": "P-31c", "property": "refractive index and optical absorption", "method": {"name": "r²SCAN+rVV10 by independent particles, moved to HSE06's gap, without excitons, local fields, phonons or spin–orbit coupling", "program": "dft", "known_error": "In our tests on 54 crystals with direct gaps over 1.2 eV, it missed the refractive index measured below the gap by 3% on average, while Abbe numbers were about a quarter too high, and absorption near the edge was often only half the measured."}, "notes": ["r²SCAN+rVV10 misplaces the f levels of La, so the transitions from or to them are unreliable.", "The onsets rest on HSE06's gap, which is too narrow in such halides, and leave out excitons, which lower a real edge and so take back part of that error. In our tests on five, that gap lay from 1.5 eV under the measured edge of absorption to 0.3 above it.", "The remaining notes are on the crystal's structure and ground state.", "The gap of a halide in r²SCAN+rVV10 is typically 25 to 35% too narrow, by our tests."], "caution": "Some of these results are doubtful; see the notes after them.", "values": {"refractive_index_at_long_wavelengths": 1.81, "electronic_permittivity": 3.26, "refractive_index_at_589_nm": 1.85, "refractive_index_at_589_nm_by_polarisation": {"across c": 1.86, "along c": 1.83}, "birefringence_at_long_wavelengths": 0.025, "birefringence_at_589_nm": 0.03, "abbe_number": 27, "onset_of_direct_absorption_at_1_per_μm_eV": 4.82, "onset_above_band_gap_eV": 0.06, "onset_of_direct_absorption_at_10_per_μm_eV": 5.08, "direct_absorption_at_589_nm_per_μm": 0, "efficiency_of_an_ideal_solar_cell_0.5_μm_thick_by_direct_absorption_percent": 0.0}, "structure": {"cell": {"a": 7.365, "c": 13.72}, "sites": [["K", "2b", 0, 0, 0], ["La", "2c", "1/3", "2/3", 0.25], ["Cd", "2d", "2/3", "1/3", 0.25], ["Br", "12i", 0.0171, 0.374, 0.6302]], "relaxed_in": "r²SCAN+rVV10", "starting_structure": "a calculated one from the Alexandria database"}, "ground_state": {"method": "r²SCAN+rVV10", "program": "dft", "energy_above_hull_meV_per_atom": 71, "magnetic_order": "none"}, "notes_on_the_results": {"notes": ["Every transition is moved up by 0.70 eV, which makes the least direct gap 4.77 eV, as in HSE06. That is also its band gap, to within 0.02 eV.", "The transition across r²SCAN+rVV10's least direct gap, at Γ, is weak: its Kane energy 2|p|²/m is 0.31 eV, as a mean over polarisations (0.46 across c and 0.00 along c). That is summed over the 2 transitions within about 0.03 eV of the lowest. The first transition at that point whose mean Kane energy is 1 eV or more lies 0.08 eV higher.", "The polarisations' onsets lie close together: their spread, from where one reaches 1 per μm to where all do, is 0.02 eV.", "Up to 12 eV, the mean ε₂, smoothed by 0.1 eV, has peaks of 2.6 at 5.4 eV, 3.6 at 6.8 eV and 6.6 at 8.2 eV.", "Spin–orbit coupling, which is left out, narrows the least direct gap by 0.14 eV, and may move the onsets by as much."]}, "run_times": {"this_property": ["HSE06 single point with band energies (18 atoms, 12 k-points, bands at 4 k-points): 60 s on 16 vCPUs (Intel Xeon).", "r²SCAN+rVV10 single point with independent-particle optics (18 atoms, 32 k-points, 215 bands, k·p interpolation between the k-points): 2.6 min on 4 vCPUs (Intel Xeon).", "r²SCAN+rVV10 single point with independent-particle optics (18 atoms, 32 k-points, 1 k-point for the optics, 75 empty bands): 81 s on 4 vCPUs (Intel Xeon).", "Together these used 32 vCPU-minutes."]}}